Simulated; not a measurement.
{"formula": "Au2ZnGa2", "space_group": "P6_3/mmc", "property": "orbital make-up of the electronic states", "method": {"name": "r²SCAN, with Löwdin's projections of the states", "program": "our DFT code", "known_error": "In our tests on 61 crystals, our DFT code and VASP agreed within 0.05 eV on a centre and 1 point on a share nine times in ten, but another choice of orbitals often changes a share by 10 to 60% of itself, and typically moves a centre by 0.1 eV, or by 0.3 for an early metal's d and 0.7 for a metal's p."}, "notes": ["Our DFT code projects the states on free atoms' orbitals, made orthogonal by Löwdin's method, and our own script averages over energy, so counts and shares are approximate.", "A shell's centre is the mean energy of the middle 80% of its filled states, over all its element's atoms, and its marks are the means around their 10% and 90% points. Its count includes its share of the bonds, so a formally empty shell has one too.", "In our tests against measurement (in arXiv:1505.05245 and arXiv:2007.11150), r²SCAN put the d states of Zn and Cd 1.6 to 3.2 eV too high.", "Energies are from the Fermi level, and states are counted down to −12 eV, or −17 for Zn 3d, Ga 4s and Ga 4p. A shell may have gaps between its marks, so its centre is a mean and needn't be a level. Weight in a distant band can pull a mark far out, and the centre too.", "Densities of states are of both spins, and are converged to about 5%, except beside narrow peaks and in dips. Those at the Fermi level are averaged over about 0.1 eV, so beside a steep edge they take in its tail.", "The rest of the states lies in shells that aren't named, such as most elements' outer s, or in no orbital, as between the atoms. Most metals' empty p shells aren't projected on, so their neighbours' counts and shares take in part of that weight.", "These states are calculated without spin–orbit coupling, which would split Au 5d."], "values": {"filled_shells": {"Au 5d": {"electrons_per_atom": 9.6, "centre_eV": -5.25, "lower_mark_eV": -6.9, "upper_mark_eV": -3.9}, "Zn 3d": {"electrons_per_atom": 10.0, "centre_eV": -7.34, "lower_mark_eV": -7.6, "upper_mark_eV": -6.3}, "Ga 4s": {"electrons_per_atom": 1.3, "centre_eV": -6.22, "lower_mark_eV": -9.8, "upper_mark_eV": -1.1}, "Ga 4p": {"electrons_per_atom": 2.2, "centre_eV": -3.91, "lower_mark_eV": -8.2, "upper_mark_eV": -0.5}}, "states_at_the_fermi_level_per_eV_per_atom": 0.32, "mean_states_per_eV_per_atom_in_ranges_from_the_fermi_level": {"−1.5 to 0 eV": 0.35, "−0.3 to 0 eV": 0.38, "0 to 0.3 eV": 0.32, "0 to 1.5 eV": 0.27}, "shares_at_the_fermi_level_percent": {"Ga 4p": 51, "Ga 4s": 12, "Au 5d": 10, "the rest": 27}, "states_at_the_fermi_level_per_eV_per_atom_of_its_element": {"Au 5d": 0.082, "Zn 3d": 0.008, "Ga 4s": 0.094, "Ga 4p": 0.41}}, "structure": {"cell": {"a": 4.035, "c": 13.169}, "sites": [["Au", "4f", "1/3", "2/3", 0.1445], ["Zn", "2b", 0, 0, 0.25], ["Ga", "4f", "1/3", "2/3", 0.5601]], "relaxed_in": "r²SCAN", "starting_structure": "a calculated one, made by putting other elements into a structure from the Materials Project or the Crystallography Open Database and relaxing it with the learned potential PET-OMat"}, "ground_state": {"method": "r²SCAN", "program": "our DFT code", "energy_above_hull_meV_per_atom": 37, "magnetic_order": "none"}, "notes_on_the_results": {"notes": ["Within 1.5 eV of the Fermi level the density of states, per eV and atom and averaged over about 0.1 eV, is highest (0.44) at −0.30 eV. Within 1.5 eV of the Fermi level it is lowest (0.24) at +1.30 eV."]}, "run_times": {"this_property": ["Our DFT code, r²SCAN single point with density of states (10 atoms, 300 k-points, 1,805-point k-mesh for the density of states): 15 s on 16 vCPUs (AMD EPYC)."]}}